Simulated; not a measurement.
{"formula": "Cs4PbGe3Cl12", "space_group": "Im-3m", "property": "refractive index and optical absorption", "method": {"name": "r²SCAN+rVV10 by independent particles, moved to HSE06's gap, without excitons, local fields, phonons or spin–orbit coupling", "program": "dft", "known_error": "In our tests on 54 crystals with direct gaps over 1.2 eV, it missed the refractive index measured below the gap by 3% on average, while Abbe numbers were about a quarter too high, and absorption near the edge was often only half the measured."}, "notes": ["The onsets share the error of HSE06's gap. In our tests on 56 compounds of Tl, Pb or Bi, HSE06 without spin–orbit coupling missed the measured gap by 0.5 eV on average, and was usually too wide.", "If this is a halide perovskite, its gap with the coupling is far too narrow: in our tests by 0.5 eV with germanium, and in static cubic cells by 1.1 to 2.1 with tin and 1.5 with lead.", "The remaining notes are on the crystal's structure and ground state.", "Without spin–orbit coupling, the gap in r²SCAN+rVV10 of a compound of Pb, Bi or Po can be far wider than the real one, as it is in PbTe and Bi₂Te₃.", "With spin–orbit coupling a gap in r²SCAN+rVV10 is usually too narrow, so it needn't be nearer the real one than the gap without."], "caution": "Some of these results are doubtful; see the notes after them.", "values": {"refractive_index_at_long_wavelengths": 2.21, "electronic_permittivity": 4.89, "refractive_index_at_589_nm": 2.47, "abbe_number": null, "onset_of_direct_absorption_at_1_per_μm_eV": 1.63, "onset_above_band_gap_eV": 0.02, "onset_of_direct_absorption_at_10_per_μm_eV": 2.57, "direct_absorption_at_589_nm_per_μm": 5.5, "efficiency_of_an_ideal_solar_cell_0.5_μm_thick_by_direct_absorption_percent": 29.2}, "structure": {"cell": {"a": 10.671}, "sites": [["Cs", "8c", 0.25, 0.25, 0.25], ["Pb", "2a", 0, 0, 0], ["Ge", "6b", 0, 0.5, 0.5], ["Cl", "12d", 0.25, 0, 0.5], ["Cl", "12e", 0.2603, 0, 0]], "relaxed_in": "r²SCAN+rVV10", "starting_structure": "a calculated one from the Alexandria database"}, "ground_state": {"method": "r²SCAN+rVV10", "program": "dft", "energy_above_hull_meV_per_atom": 28, "magnetic_order": "none"}, "notes_on_the_results": {"notes": ["Every transition is moved up by 0.42 eV, which makes the least direct gap 1.60 eV, as in HSE06. That is also its band gap. The calculated cell is nearly 4 copies of a smaller one, whose bands it folds together, so the least direct gap here may be an indirect gap of that smaller cell.", "The transition across r²SCAN+rVV10's least direct gap, at H in this cell's folded zone, is allowed: its Kane energy 2|p|²/m is 9.89 eV, as a mean over polarisations. That is summed over the 3 transitions within about 0.03 eV of the lowest.", "Up to 9 eV, the mean ε₂, smoothed by 0.1 eV, has peaks of 4.0 at 3.1 eV, 3.8 at 4.7 eV and 3.2 at 5.8 eV.", "Light of 589 nm lies above the direct gap, so the index there is the real part of a complex one, which we haven't tested and which can change fast with the wavelength. The index rises by 0.0333 from 656 to 486 nm, for an Abbe number of 44.2, which doesn't count, since the crystal absorbs at or near those wavelengths.", "Sunlight (AM1.5G) offers 25.4 mA/cm² above the band gap of 1.60 eV, of which a film 500 nm thick on a mirror, with no reflection at its front, absorbs 24.3. With only the radiative loss of a perfect absorber with that gap, a film's efficiency would be 29.2%.", "Spin–orbit coupling, which is left out, narrows the band gap by 0.49 eV, and may move the onsets by as much. The absorption at 589 nm could then be much stronger. A solar cell's efficiency could be far from this one."]}, "run_times": {"this_property": ["HSE06 single point with band energies (20 atoms, 3×3×3 k-mesh, bands at 2 k-points): 35 s on 16 vCPUs (Intel Xeon).", "r²SCAN+rVV10 single point with independent-particle optics (20 atoms, 3×3×3 k-mesh, 194 bands, k·p interpolation between the k-points): 88 s on 4 vCPUs (Intel Xeon).", "r²SCAN+rVV10 single point with independent-particle optics (20 atoms, 3×3×3 k-mesh, 1 k-point for the optics, 32 empty bands): 51 s on 4 vCPUs (Intel Xeon).", "Together these used 19 vCPU-minutes."]}}